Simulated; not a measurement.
{"series": "Crystals of Cu with 1 ligand bound by 1 O", "what_changes": "the ligands, or the crystal's form", "about": "These values are gathered from the members' own records, and the series may have further members that aren't given here. A pair of members is compared in the methods that have both. The methods disagree on it if two put it in opposite orders, each by more than any stated margin, and it's otherwise too close to tell if one is within that margin. Signs are counted likewise. A percentage is null where the mean size is within the margin. Agreement between methods doesn't show that they're right.", "quantities": [{"quantity": "the static energy of sublimation, in kJ/mol", "methods_and_checks": ["Plane-wave PAW DFT in VASP 6.6.1, at 520 eV, without spin–orbit coupling. rev-vdW-DF2 relaxed the crystal, with its cell and in its starting symmetry unless a mode at Γ proved clearly unstable, and the free molecule. r²SCAN-D4, r²SCAN+rVV10 and, in all but the dearest crystals, PBE0-D4 are single points on those structures. The compound is taken to stay this crystal and to evaporate whole: melting, other crystal forms, the loss of a ligand and decomposition weren't calculated, so a value doesn't show that it can be sublimed. In a check against measurements, rev-vdW-DF2 met our marks for enthalpies and temperatures, but missed our mark for changes between like compounds. They're mostly halides, carbonyls, cyclopentadienyls and β-diketonates, with no amide or alkoxide. Some vibrations, single points and gases' shapes were redone after its first scores. On 69 measured crystals the enthalpy's mean error was 13% in rev-vdW-DF2, 13% in r²SCAN-D4, 19% in r²SCAN+rVV10 and 11% in PBE0-D4, with biases of +8%, +3%, +17% and +3%. Part of that is the measurements', as two of one compound differ by 13% on average, in the 39 that have several. In rev-vdW-DF2 the change between 92 like pairs was off by 14 kJ/mol (81% of its mean size), with the right sign in 40 of the 53 changes of 10 kJ/mol or more. On 29, the kelvins at which a measured pressure is reached were off by 8%, 12%, 8% and 12%, in that order of methods, and the pressures by a mean 1.0, 1.6, 1.0 and 1.7 powers of ten. For the 16 metal-organics, hypothetical packings included, log10 of the calculated pressure over the measured one averaged +1.2, +1.9, +0.1 and +2.4, and 9 M(acac)3's entropies of sublimation were 12 to 20% too high, which r²SCAN+rVV10's high enthalpies offset. Hypothetical packings were off by 24% in 25 enthalpies and 15% in 6 temperatures, in rev-vdW-DF2. The worst temperature, ZrBr4's, was off by -44%."], "members": [{"member": "Cu(OAc) (OAc is CC(=O)[O-]) in P2_1/m, COD 4321693", "note": "Its crystal is joined without end, and has no separate molecules. The series' name and static energies go by its monomer.", "rev-vdW-DF2": 263.0, "r²SCAN-D4": 294.4, "r²SCAN+rVV10": 301.7, "PBE0-D4": 260.3}, {"member": "Cu(O2CtBu) (O2CtBu is CC(C)(C)C(=O)[O-]) in P-1, COD 4332873", "note": "Its crystal is joined without end, and has no separate molecules. The series' name and static energies go by its monomer.", "rev-vdW-DF2": 270.4, "r²SCAN-D4": 295.7, "r²SCAN+rVV10": 303.5, "PBE0-D4": 259.4}], "agreement": {"margin": 2.0, "all methods": {"on_each_member's_sign": {"agree": 2, "disagree": 0}, "on_each_pair's_order": {"agree": 0, "disagree": 0, "too_close_to_tell": 1}}, "r²SCAN-D4 against rev-vdW-DF2": {"on_each_member's_sign": {"agree": 2, "disagree": 0}, "on_each_pair's_order": {"agree": 0, "disagree": 0, "too_close_to_tell": 1}, "mean_difference": 28.3, "mean_absolute_difference_as_percent_of_the_mean_size": 10.6, "mean_absolute_difference_in_changes_between_members_as_percent_of_their_mean_size": 82.4}, "r²SCAN+rVV10 against rev-vdW-DF2": {"on_each_member's_sign": {"agree": 2, "disagree": 0}, "on_each_pair's_order": {"agree": 0, "disagree": 0, "too_close_to_tell": 1}, "mean_difference": 35.9, "mean_absolute_difference_as_percent_of_the_mean_size": 13.5, "mean_absolute_difference_in_changes_between_members_as_percent_of_their_mean_size": 75.7}, "PBE0-D4 against rev-vdW-DF2": {"on_each_member's_sign": {"agree": 2, "disagree": 0}, "on_each_pair's_order": {"agree": 0, "disagree": 0, "too_close_to_tell": 1}, "mean_difference": -6.85, "mean_absolute_difference_as_percent_of_the_mean_size": 2.6, "mean_absolute_difference_in_changes_between_members_as_percent_of_their_mean_size": 112.2}}}]}